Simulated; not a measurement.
{"formula": "Y3Sc4Pd4", "space_group": "Immm", "property": "relaxed structure and formation energy", "method": {"name": "r²SCAN", "program": "dft", "known_error": "On alloys and other crystals with few anions or none in our tests, it missed measured formation enthalpies by 0.05 eV per atom and volumes by 1.5% on average. Its competing phases and elements may have used any of our builds. Put on one zero, their energies agreed within 0.13 meV per atom in nine of ten, but about one magnetic run in fifty ended in another state."}, "notes": ["A learned potential took the relaxation's first steps, and DFT finished it. No distortion of lower symmetry was looked for, except any that an order of spins or orbitals brings, so the crystal may be unstable against one.", "The hull is built from a list of measured and predicted phases of these elements, in the same method. Most of those were relaxed by a learned potential and then loosely by DFT, which in a few left the potential's cell as it was.", "In our tests the cohesive energies of 22 transition metals missed by 0.4 eV per atom on average, and a compound carries its elements' errors in proportion.", "The states at the Fermi level are averaged over about 0.1 eV.", "A label such as Y1 counts that element's sites, in the structure's order.", "The formation energy is relative to hcp Y (ferromagnetic in r²SCAN, unlike the real metal; the moments lower that metal by about 40 meV per Y atom), hcp Sc (ferromagnetic in r²SCAN, unlike the real metal; the moments lower that metal by about 40 meV per Sc atom) and fcc Pd (ferromagnetic in r²SCAN, unlike the real metal; the moments lower that metal by about 10 meV per Pd atom).", "Our list of phases has no other structure of this formula, so none was compared."], "values": {"formation_energy_eV_per_atom": -0.626, "energy_above_hull_meV_per_atom": 79, "cohesive_energy_eV_per_atom": 4.71, "band_gap_eV": 0.0, "states_at_fermi_level_per_eV_per_atom": 0.96, "unenhanced_sommerfeld_coefficient_mJ_per_K2_per_mol_of_atoms": 2.26, "density_g_per_cm3": 5.9, "volume_Å3_per_atom": 22.32, "magnetic_order": "none", "dimensions_of_bonding": 3, "is_polar": false, "nearest_neighbours_Å": {"Sc–Pd": 2.68, "Y–Pd": 3.08}, "neighbours": {"Y1": "6 Pd (2 at 3.14 and 4 at 3.25 Å) and 8 Sc at 3.71 Å", "Y2": "6 Pd (4 at 3.08 and 2 at 3.40 Å), 1 Y at 3.22 Å and 6 Sc (4 at 3.30 and 2 at 3.52 Å)", "Sc": "4 Pd (1 at 2.68, 2 at 2.76 and 1 at 2.78 Å), 3 Sc (1 at 3.07 and 2 at 3.22 Å) and 5 Y (2 at 3.30, 1 at 3.52 and 2 at 3.71 Å)", "Pd1": "2 Sc at 2.68 Å, 1 Pd at 2.82 Å and 6 Y (4 at 3.08 and 2 at 3.25 Å)", "Pd2": "6 Sc (4 at 2.76 and 2 at 2.78 Å) and 3 Y (1 at 3.14 and 2 at 3.40 Å)"}, "lowest_mixture_of_other_formulas": [{"formula": "YScPd", "space_group": "Pnma", "share_of_atoms": 0.545, "formation_energy_eV_per_atom": -0.655, "structure_is_by_analogy": true}, {"formula": "Sc2Pd", "space_group": "Fd-3m", "share_of_atoms": 0.273, "formation_energy_eV_per_atom": -0.662, "structure_is_from": "the Materials Project"}, {"formula": "YPd", "space_group": "Cmcm", "share_of_atoms": 0.182, "formation_energy_eV_per_atom": -0.921, "structure_is_from": "the Materials Project"}], "energy_above_that_mixture_meV_per_atom": 79}, "structure": {"cell": {"a": 4.428, "b": 7.577, "c": 14.637}, "sites": [["Y", "2a", 0, 0, 0], ["Y", "4j", 0.5, 0, 0.3902], ["Sc", "8l", 0, 0.2973, 0.3261], ["Pd", "4h", 0, 0.186, 0.5], ["Pd", "4i", 0, 0, 0.2143]], "relaxed_in": "r²SCAN", "before_relaxation": {"source": "a calculated one from the Alexandria database", "space_group": "Immm", "cell": {"a": 4.425, "b": 7.602, "c": 14.731}, "sites": [["Y", "2a", 0, 0, 0], ["Y", "4j", 0.5, 0, 0.3897], ["Sc", "8l", 0, 0.2969, 0.3258], ["Pd", "4h", 0, 0.1878, 0.5], ["Pd", "4i", 0, 0, 0.214]]}}, "notes_on_the_results": {"notes": ["No lower state came from starting with parallel or opposed spins."]}, "run_times": {"relaxation_and_ground_state": ["The learned potential PET-MAD, first guess at the structure, which DFT may not use (11 atoms): 13 s on 4 vCPUs (Intel Xeon).", "r²SCAN single point, 12 runs (11 atoms): from 15 s (135 k-points, light settings) to 38 s (135 k-points, spin-polarised, light settings) on 4 vCPUs, summing to 6.2 min.", "r²SCAN single point, 2 runs (11 atoms): 10 s (432 k-points) and 16 s (135 k-points, spin-polarised, light settings) on 16 vCPUs (AMD EPYC).", "r²SCAN relaxation (11 atoms, 160 k-points, 5 steps): 9 s on 16 vCPUs (AMD EPYC).", "r²SCAN single point with band energies (11 atoms, 192 k-points, bands at 175 k-points): 12 s on 16 vCPUs (AMD EPYC).", "Together these used 38 vCPU-minutes."]}}